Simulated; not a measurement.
{"step": "IrO(chd)* → IrO* + chd*", "abbreviations": {"chd": "1,3-cyclohexadiene, C6H8"}, "face": "Ir(211)", "about": "Part of a network of reactions for the thermal atomic layer deposition of Ir on itself. The slab was cut from the crystal at rev-vdW-DF2's lattice (a = 3.859 Å), and is 8.5 Å thick, with its lowest 50% of atoms held. It has (111) terraces three atoms wide, between (100) steps. In rev-vdW-DF2's tests of this slab with Cl, CO and an adatom, a finer k-mesh than the energies' moved an energy of adsorption by up to 0.008 eV (0.4%), a wider cell (where the site was the same) by 0.009 eV (0.5%), and more held layers by 0.02 eV (1.2%), where the percentages are of those energies' mean size.", "method": "Plane-wave PAW DFT in our DFT code. rev-vdW-DF2 made the structures and vibrations, from starts that learned potentials proposed, and r²SCAN+rVV10, optB88-vdW and RPBE are single points on those structures. optB88-vdW is close kin to rev-vdW-DF2, so their agreement shows little, and RPBE has no dispersion, so it binds large fragments too weakly. A star marks what is adsorbed. Each fragment is alone in its cell on a clean face, where a film that grows is crowded and rough. Energies are electronic, with no zero-point energy unless they say so. The slab is Ir72, with its lowest 36 atoms held, in a cell of 1.09 nm² by 27.5 Å, with a dipole correction. Its k-mesh is 2×2 shifted for structures and 3×3 shifted for energies, which are extrapolated from a Gaussian smearing of 0.2 eV. Each energy had a search for lower electronic states. rev-vdW-DF2's also tested for a magnet, and the other methods have spin only where it found one. Wavenumbers are with the slab held still, so by the reduced mass the stretch of a bond to one of its atoms is too low, by up to about half where that atom is much the lighter. Reactants and products are each at their lowest found, and apart, from runs that aren't among those timed here. Atoms count as bonded within 1.22 times the sum of their covalent radii plus 0.1 Å, and hollows of different stacking aren't told apart.", "search": "The learned potential PET-MAD began 32 scans, and refined the lowest, which it also tried at 24 other places. Another learned potential climbed from 32 copies of the lowest tops. DFT tried 2 of the lowest paths, and a lower one may exist. Moves between sites and conformers are taken to be faster than the step. One calculator jumped between all these structures, which is the likely cause of any warning on its trajectory's energy.", "known_errors": ["Against 15 barriers of small molecules on Ru, Rh, Ir and NiAl, derived from measurements (three are those of functionals that match molecular beams, one of them RPBE), the mean absolute error was 0.41 eV (46% of the mean size) in rev-vdW-DF2, 0.50 (55%) in r²SCAN+rVV10, 0.35 (39%) in optB88-vdW and 0.16 (18%) in RPBE. On average rev-vdW-DF2 put the 7 from the gas 0.56 eV (77%) too low, the 5 splittings on the surface 0.29 eV (31%) too low and the 3 recombinations 0.28 eV (22%) too high. In rev-vdW-DF2, 29 differences between them of over 0.2 eV (0.87 on average) were 58% off, and 86% had the right sign. So rev-vdW-DF2 missed our pass mark (0.2 eV and 25%, with differences under 50% off and 85% right in sign). RPBE met it. Trends between faces are barely tested. No measured case had a halogen, a precursor or a large ligand, or was on Mo or a silicide.", "In all 26 whole reactions that were checked against tabulated enthalpies (of metal halides, carbonyls and RuO₄), all four methods put the way from the gaseous precursor to the film too far uphill, by a mean 1.6 to 1.9 eV a molecule (47% to 57% of the mean size). Their spread doesn't show this error, and how it's shared among the steps is unknown.", "A random 162 steps were searched again on PET-MAD alone, about three times as hard and from another seed. In rev-vdW-DF2 its top was over 0.1 eV lower (about 14% of a typical barrier) in 24, and that much higher in 11. Only 10 of the lower ones were converged saddles that lead to the products, and those were at most 0.5 eV lower.", "As a test of the program alone, VASP made r²SCAN+rVV10 single points on the same structures for 1099 steps of smaller fragments without spin. Its barriers differed from our DFT code's by a mean 0.004 eV (0.6% of their mean size), and by at most 0.03."], "outcome": "The top is a saddle that was converged on DFT's forces, with a negative curvature along its mode. DFT relaxations from its two sides gave the structures before and after it. Those could stop at 0.05 eV/Å, so either may be a shelf and no true minimum. It's the highest point of a path of several stages, not all of which DFT followed. This stage only stretches the bond past its limit, and the step then ends over a later saddle, 0.08 eV lower in rev-vdW-DF2.", "top_above_the_reactants_eV": {"rev-vdW-DF2": 0.08, "r²SCAN+rVV10": 0.08, "optB88-vdW": 0.1, "RPBE": 0.09, "range": "0.02 eV, of values near zero (0.02 eV without RPBE)"}, "reaction_energy_eV": {"rev-vdW-DF2": -1.19, "r²SCAN+rVV10": -1.24, "optB88-vdW": -1.14, "RPBE": -1.53, "range": "0.39 eV, 31% of their mean size (0.10 eV without RPBE)", "signs": "agree"}, "rates": {"about": "By transition-state theory, at kT/h over the highest in free energy of the top and the two sides, with no tunnelling, diffusion or count of equivalent paths. Where two fragments meet, a constant is per site, and is to be multiplied by both coverages. The adsorbate's atoms vibrate harmonically on a rigid slab, with imaginary modes and those under 50 cm⁻¹ raised to that, which understates the entropy of what is loosely bound.", "°C": [200, 300, 400], "forward": {"rev-vdW-DF2_zero_point_change_to_the_top_eV": -0.02, "rev-vdW-DF2_prefactor_over_the_top_at_300_°C_per_s": "4.6e+12", "log10_rate_constant_per_s": {"rev-vdW-DF2": [12.0, 12.1, 12.2], "r²SCAN+rVV10": [12.0, 12.1, 12.2], "optB88-vdW": [11.8, 12.0, 12.1], "RPBE": [11.9, 12.1, 12.2], "range": [0.2, 0.1, 0.1], "range_without_RPBE": [0.2, 0.1, 0.1]}}, "backward": {"rev-vdW-DF2_zero_point_change_to_the_top_eV": -0.05, "rev-vdW-DF2_prefactor_over_the_top_at_300_°C_per_s": "2.3e+12", "log10_rate_constant_per_s": {"rev-vdW-DF2": [-0.7, 1.6, 3.2], "r²SCAN+rVV10": [-1.2, 1.2, 2.8], "optB88-vdW": [-0.4, 1.9, 3.4], "RPBE": [-4.4, -1.4, 0.6], "range": [4.0, 3.3, 2.8], "range_without_RPBE": [0.8, 0.7, 0.6]}}}, "in_rev-vdW-DF2": {"apart": {"IrO(chd)*": "Ir to 5 Ir; C to 1 Ir (×3); O to 1 Ir", "IrO*": "Ir to 5 Ir", "chd*": "C to 1 Ir (×4)"}, "along_the_path": {"before": {"eV_against_the_top_on_the_structures_mesh": -0.08, "parting_Ir1–C6_Å": 2.17, "bonded": "Ir to 5 Ir; C to 1 Ir (×3); O to 1 Ir"}, "top": {"eV_against_the_top_on_the_structures_mesh": 0.0, "parting_Ir1–C6_Å": 2.3, "bonded": "Ir to 5 Ir; C to 1 Ir (×3); O to 1 Ir"}, "after": {"eV_against_the_top_on_the_structures_mesh": -0.16, "parting_Ir1–C6_Å": 2.66, "bonded": "Ir to 5 Ir; C to 1 Ir (×4); O to 1 Ir"}}, "at_the_top": {"bonds_to_the_slab_Å": {"Ir1–Ir(s)": [2.61, 2.61, 2.62, 2.65, 2.75], "C2–Ir(s)": [2.2], "C4–Ir(s)": [2.15], "C14–Ir(s)": [2.18], "O16–Ir(s)": [2.05]}, "own_bonds_Å": {"C2–C4": 1.47, "Ir1–C6": 2.3, "C4–C6": 1.47, "C6–C8": 1.52, "C8–C11": 1.54, "C2–C14": 1.43, "C11–C14": 1.51, "Ir1–O16": 1.88}, "bader_charge_e": -0.38, "bader_charges_e": {"Ir1": 0.41, "C2": -0.09, "C4": -0.09, "C6": -0.11, "C8": 0.03, "C11": 0.05, "C14": -0.08, "O16": -0.76}, "work_function_eV": {"clean": 5.53, "with_it": 4.6}, "d_band_centre_of_the_bonded_atoms_when_clean_eV": -2.07, "largest_move_of_a_slab_atom_Å": 0.19, "wavenumbers_cm-1": "130i 72 84 101 121 132 151 193 210 303 346 360 411 496 500 544 608 690 712 805 832 864 871 894 921 964 1003 1047 1095 1127 1176 1215 1270 1272 1317 1333 1349 1386 1402 1424 2789 2887 2933 2959 2978 3007 3018 3055", "structure_Å": "Ir1 0.00 0.00 0.80; C2 -4.22 0.09 2.11; H3 -5.05 -0.59 2.31; C4 -2.87 -0.50 2.17; H5 -2.81 -1.49 2.65; C6 -1.69 0.36 2.32; H7 -0.99 -0.04 3.07; C8 -1.87 1.87 2.29; H9 -1.67 2.26 1.27; H10 -1.09 2.33 2.92; C11 -3.26 2.37 2.68; H12 -3.38 3.41 2.33; H13 -3.35 2.40 3.79; C14 -4.40 1.51 2.20; H15 -5.39 1.84 2.54; O16 1.18 1.32 1.41; Ir(s) -0.98 0.98 -1.42; Ir(s) 1.21 -0.79 -1.42; Ir(s) 1.54 1.84 -0.54; Ir(s) -0.25 -2.48 0.04; Ir(s) -2.38 -0.82 0.11; Ir(s) -4.53 0.93 0.10"}}, "doubts": ["Some of these results are doubtful; see the notes after them."], "notes_on_the_results": {"doubts": ["IrO(chd)* has a ring that lies on the slab, and holds its Ir by only one carbon, so it's well on the way to splitting."]}, "run_times": ["a search for a fragment's poses with the learned potential PET-MAD (88 atoms): 639 s on 16 vCPUs (AMD EPYC).", "a search for a step's saddles with the learned potential PET-MAD (88 atoms): 1,019 s on 16 vCPUs (Intel Xeon).", "rev-vdW-DF2 search for a saddle and its ends in our DFT code, with the learned potential PET-MAD choosing the steps, 3 runs (88 atoms): 475 to 2,189 s each on 16 vCPUs (AMD EPYC, Intel Xeon).", "rev-vdW-DF2 relaxation of a slab in our DFT code (72 atoms): 37 s on 16 vCPUs (AMD EPYC).", "rev-vdW-DF2 single point on a slab in our DFT code, with a search for lower electronic states, 3 runs (72 to 88 atoms): 43 to 546 s each on 16 vCPUs (AMD EPYC).", "r²SCAN+rVV10 single point on a slab in our DFT code, with a search for lower electronic states, 2 runs (72 to 88 atoms): 249 to 302 s each on 16 vCPUs (AMD EPYC).", "optB88-vdW single point on a slab in our DFT code, with a search for lower electronic states, 2 runs (72 to 88 atoms): 76 to 128 s each on 16 vCPUs (AMD EPYC, Intel Xeon).", "RPBE single point on a slab in our DFT code, with a search for lower electronic states, 2 runs (72 to 88 atoms): 43 to 53 s each on 16 vCPUs (AMD EPYC).", "searches for saddles and their ends with a learned potential, and not DFT (88 atoms): 26 s on one shared H100.", "rev-vdW-DF2 force constants of an adsorbate by finite differences in our DFT code, 3 runs (88 atoms): 779 to 1,919 s each on 16 vCPUs (AMD EPYC, Intel Xeon)."]}